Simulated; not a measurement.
{"formula": "YSc3Pt2", "space_group": "Pmc2_1", "property": "electric field gradients and quadrupole couplings", "method": {"name": "r²SCAN", "program": "dft", "known_error": "These runs use's own PAW data, which differ from the ground state's."}, "notes": ["The gradients are for atoms at rest. Vzz is the tensor's principal value of largest size. A coupling is the size of eQVzz/h, for the isotope's tabulated quadrupole moment Q (Stone, IAEA, INDC(NDS)-0833, 2021). A site's number counts its element's sites in the structure's order.", "Spin–orbit coupling is left out, which can move the gradients at and beside Pt. In our tests it moved some heavy elements' by next to nothing, and Bi's in Bi₂Se₃ by over half."], "caution": "Some of these results are doubtful; see the notes after them.", "values": {"sites": {"Y": {"Vzz_1e21_V_per_m2": 1.2, "asymmetry": 0.12}, "Sc1": {"Vzz_1e21_V_per_m2": 1.29, "asymmetry": 0.93, "isotope": "45Sc", "quadrupole_coupling_size_MHz": 6.89, "highest_NQR_line_MHz": 1.34}, "Sc2": {"Vzz_1e21_V_per_m2": -1.57, "asymmetry": 0.91, "isotope": "45Sc", "quadrupole_coupling_size_MHz": 8.35, "highest_NQR_line_MHz": 1.63}, "Sc3": {"Vzz_1e21_V_per_m2": -1.35, "asymmetry": 0.38, "isotope": "45Sc", "quadrupole_coupling_size_MHz": 7.17, "highest_NQR_line_MHz": 1.51}, "Pt1": {"Vzz_1e21_V_per_m2": 18.2, "asymmetry": 0.84, "Vzz_axis": "at 23° to its shortest bond (to Sc)"}, "Pt2": {"Vzz_1e21_V_per_m2": 25.0, "asymmetry": 0.44, "Vzz_axis": "towards a neighbouring Sc"}}}, "structure": {"cell": {"a": 4.534, "b": 8.357, "c": 6.792}, "sites": [["Y", "2a", 0, 0.0754, 0], ["Sc", "2a", 0, 0.3343, 0.3675], ["Sc", "2b", 0.5, 0.1846, 0.6548], ["Sc", "2b", 0.5, 0.4233, 0.0266], ["Pt", "2a", 0, 0.3514, 0.7627], ["Pt", "2b", 0.5, 0.157, 0.2639]], "relaxed_in": "r²SCAN", "starting_structure": "a calculated one from the Alexandria database"}, "ground_state": {"method": "r²SCAN", "program": "dft", "energy_above_hull_meV_per_atom": 9, "magnetic_order": "none"}, "notes_on_the_results": {"notes": ["By Löwdin's projections in the DFT code, Pt1's d orbitals hold 8.97 electrons, and dxy + dx²−y² − (dxz + dyz)/2 − dz² is −0.02, with z along the axis of Vzz; Pt2's d orbitals hold 8.98 electrons, and dxy + dx²−y² − (dxz + dyz)/2 − dz² is −0.01, with z along the axis of Vzz. These counts move charge from anions to cations, so they compare only between sites with like neighbours, and to about 0.03 electron. A positive imbalance makes Vzz more positive, but uneven p orbitals, which aren't counted, often outweigh it.", "The gradient at Pt1 and Pt2 is what is left of large parts that cancel.", "At Y, Sc1, Sc2 and Sc3, a coarser mesh of k-points may change the gradient by up to a quarter, or by 0.04 × 10²¹ V/m² where it is small.", "We haven't compared a gradient at Pt1 and Pt2 with measurement, so the known error doesn't cover it.", "Where the asymmetry is near 1, Vzz's sign and axis say little."]}, "run_times": {"this_property": ["r²SCAN single point with electric field gradients (12 atoms, 756 k-points): 3.8 min on 4 vCPUs (Intel Xeon).", "r²SCAN single point with electric field gradients on a coarser k-mesh as a check (12 atoms, 360 k-points): 2.2 min on 4 vCPUs (Intel Xeon).", "r²SCAN single point (12 atoms, 360 k-points): 27 s on 16 vCPUs (AMD EPYC).", "Together these used 31 vCPU-minutes."]}}